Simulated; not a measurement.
{"formula": "WRu3Ga2", "space_group": "P4/mmm", "property": "optical response and colour of a metal", "method": {"name": "r²SCAN", "program": "dft", "known_error": "In our tests on 21 metals, its reflectance near 633 nm missed the measured one by 4 percentage points in the median, but by 19 to 28 in copper, TiN and AuAl₂, and in an earlier test by 38 in VN."}, "notes": ["The spectrum is that of independent particles, without local fields or spin–orbit coupling. The free electrons' damping isn't calculated, but taken as 0.1 eV. The transitions between bands are smeared by 0.1 eV, and their lifetimes, which would smooth peaks and dips, are left out.", "A reflectance is a flat surface's at normal incidence, and the colour is that of its mirror reflection in daylight. They and ε are means over polarisations. The film is free-standing and has that mean ε, and the sunlight is AM1.5G. The sphere is far smaller than the wavelength, and a value for a range is a mean over photon energy.", "The lowest plasmon is taken as the first energy at which ε₁ rises through zero with an ε₂ under 2, or under 5 if that zero is sharp. The strongest peak of energy loss can lie far higher. Over 8 eV ε₁ often grazes zero, so the plasmon can be many eV wide, and another zero could have counted. Its energy hasn't been tested against measurement."], "values": {"unscreened_plasma_energy_of_free_electrons_eV": 5.06, "least_unscreened_plasma_energy_over_polarisations_eV": 2.96, "polarisation_of_plasmon_and_onset": "across c", "lowest_plasmon_eV": 19.36, "interband_onset_eV": null, "reflectance_percent": {"450 nm": 54, "550 nm": 52, "633 nm": 53, "650 nm": 52}, "permittivity_at_633_nm": {"ε1": 11, "ε2": 25}, "interband_ε2": {"0.5 eV": 18, "0.75 eV": 18, "1 eV": 17, "1.25 eV": 22, "1.5 eV": 20, "2 eV": 25, "3 eV": 21, "5 eV": 14}, "colour_CIELAB": {"L*": 78, "a*": 1, "b*": -1, "C*": 2}, "sunlight_absorbed_by_an_opaque_piece_percent": 45, "daylight_through_a_10_nm_film_percent": 18, "width_of_hyperbolic_range_eV": 0.11, "absorption_of_a_small_sphere_in_water_um2_per_um3": {"400 to 700 nm": 9.3, "700 to 1350 nm": 5.2}, "mean_interband_ε2_from_800_to_2500_nm": 19}, "structure": {"cell": {"a": 3.032, "c": 9.106}, "sites": [["W", "1a", 0, 0, 0], ["Ru", "1d", 0.5, 0.5, 0.5], ["Ru", "2h", 0.5, 0.5, 0.1703], ["Ga", "2g", 0, 0, 0.3432]], "relaxed_in": "r²SCAN", "starting_structure": "a calculated one from the Alexandria database"}, "ground_state": {"method": "r²SCAN", "program": "dft", "energy_above_hull_meV_per_atom": 39, "magnetic_order": "none"}, "notes_on_the_results": {"notes": ["The free electrons' plasma energy is 5.06 eV (5.8 across c and 3.0 along c). The plasmon is given for light polarised across c, where the crystal conducts best. That polarisation's ε₁ first rises through zero at 1.08 eV, but with an ε₂ of 14 that is too damped to count as a plasmon. The lowest zero that is sharp, or has little loss, is the plasmon at 19.36 eV.", "Up to 8 eV, the mean ε₂ of the transitions between bands has a local peak of 25 at 2.0 eV. For light polarised across c, the ε₂ of the transitions between bands is already over 1 at 0.3 eV, the lowest energy that is looked at, so no onset is given. A clear window, in which it stays under 1 just above the plasmon, is looked for only where the plasmon lies under 5 eV.", "At 633 nm, depending on the polarisation, it reflects 54% across c and 50% along c, a contrast of 4 points.", "Between 0.5 and 5 eV, a small sphere of it in water absorbs with its most prominent peak at 1.04 eV, where its cross-section for each volume is 6.5 μm² per μm³ and ε is −3.4 + 13i for the polarisation that absorbs most. By 5 eV that cross-section has risen further, to 39. The sphere's plasmon needs ε₁ near −3.5 and a small ε₂.", "From 0.54 eV to 0.65 eV the crystal is hyperbolic: ε₁ is negative for one polarisation and positive for another, and in both larger in size than ε₂. The loss matters least at 0.58 eV, where ε is −83 + 32i across c and 26 + 23i along c. Its lower end is set by the positive ε₁, and just beyond it ε is 19 + 20i along c. Its upper end is set by the positive ε₁, and just beyond it ε is 30 + 30i along c."]}, "run_times": {"this_property": ["r²SCAN single point with independent-particle optics (6 atoms, 726 k-points, 363-point k-mesh for the optics, 93 bands, k·p interpolation between the k-points): 43 s on 4 vCPUs (AMD EPYC)."]}}